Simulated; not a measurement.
{"material": "amorphous Al₆₃Hf₃₀Nb₇ oxide", "family": "amorphous high-κ oxides", "design": {"base": "Al", "second": "Nb", "second_percent": 7, "third": "Hf", "third_percent": 30, "fourth": null, "fourth_percent": 0, "nitrogen": 0}, "nominal_atomic_percent": {"Al": 23.16, "Hf": 11.03, "Nb": 2.57, "O": 63.24}, "method": "One cell of this glass, which learned potentials quenched from the melt and DFT then relaxed. One cell's values scatter about the glass's. Springs kept the hot anions from pairing. So fast a quench leaves more disorder than a real glass has, and the composition may really crystallise or unmix. VASP then calculated the cells in r²SCAN+rVV10 at one k-point, without spin. A cell counts as relaxed if no force is over 0.15 eV/Å. A learned potential proposes how the ions follow a strain or a field, and directions in which it slides are pinned. That can leave one cell's modulus a fifth too high. The moduli are Voigt's averages, an upper bound. Neighbours are counted within 1.32 times the cation's usual distance to its three nearest anions, and their means are over the cations. The mean bond length averages each kind of bond's median. The formation energy is from the elements' crystals and molecules, whose runs had their own cutoff and k-meshes, with no correction. The electrons' responses are plain r²SCAN's. The spectrum is of independent electrons on a finer mesh, with the empty bands raised by HSE06's shift. Tauc's line is fitted where α is 30,000 to 200,000 per cm, and no gap is given where it ends well below the cells' lowest transitions. The index is at 633 nm, from ε∞ in a finite field, with that spectrum's dispersion.", "check_against_measurements": {"summary": "Against measurements on dense films and bulk glasses of oxides and oxynitrides, this method's mean error, and its root-mean-square error in a change, were: density 1% low and 5% (45 cases); Young's modulus 18% low and 21% (29 cases); index 1% high and 3% (34 cases); dielectric constant κ 3% low and 37% (76 cases); Tauc gap 13% low and 23% (31 cases, and 1 with no value). Over amorphous materials of all sorts, they were 1% high and 2% for 50 bond lengths, and 1% high and 13% for 53 coordination numbers. No formation energy or thermal conductivity was compared.", "properties": {"density": {"bar": "met", "least_change_taken_as_resolved": "12%"}, "Young's modulus": {"bar": "missed, with an error in a change of 21% (23% among films), against a bar of 11% and 64% for predicting no change", "least_change_taken_as_resolved": "26%"}, "refractive index": {"bar": "missed, with an error in a change of 4.1% among films, against a bar of 3.5% and 19% for predicting no change", "least_change_taken_as_resolved": "7%"}, "dielectric constant κ": {"bar": "missed, with an error in a change of 37% (45% among films), against a bar of 15% and 90% for predicting no change", "least_change_taken_as_resolved": "57%"}, "Tauc gap": {"bar": "missed, with an error in a change of 23%, against a bar of 9% and 39% for predicting no change", "least_change_taken_as_resolved": "26%"}, "mean bond length": {"bar": "missed, with an error in a change of 2.7% among films, against a bar of 2% and 22% for predicting no change", "least_change_taken_as_resolved": "4%"}, "mean coordination number": {"bar": "missed, with an error in a change of 13% (15% among films), against a bar of 10% and 69% for predicting no change", "least_change_taken_as_resolved": "17%"}}}, "atoms_in_the_cell": {"Al": 23, "Hf": 11, "Nb": 3, "O": 64}, "density_g_per_cm3": 5.527, "youngs_modulus_gpa": 131.651, "mean_coordination": 5.189, "mean_bond_length_angstrom": 1.93, "formation_energy_ev_per_atom": -3.328, "static_dielectric_constant": 13.27, "refractive_index": 1.882, "tauc_gap_ev": 4.62, "bulk_modulus_gpa": 123.119, "shear_modulus_gpa": 49.8, "electronic_dielectric_constant": 3.452, "hse06_gap_between_levels_at_gamma_ev": 4.393, "failures": [], "structure_from_the_learned_potential": {"cubic_cell_side_angstrom": 10.535, "positions_angstrom": {"Al": [[9.106, 5.422, 8.456], [9.782, 4.114, 1.312], [6.784, 3.942, 7.178], [3.753, 2.971, 6.3], [6.383, 4.926, 9.787], [2.108, 4.029, 0.835], [8.338, 6.663, 0.769], [1.198, 9.816, 2.954], [2.365, 2.774, 8.57], [3.388, 2.169, 3.238], [4.271, 6.236, 10.503], [1.49, 6.198, 9.255], [6.112, 7.242, 7.789], [1.347, 9.138, 9.167], [0.151, 1.72, 2.527], [1.643, 5.176, 6.418], [3.843, 8.448, 1.965], [9.837, 7.8, 4.193], [5.639, 3.816, 4.642], [1.54, 0.868, 5.086], [7.19, 6.356, 5.318], [5.155, 3.773, 1.907], [0.797, 7.133, 1.404]], "Hf": [[4.239, 10.408, 7.945], [10.18, 1.497, 10.073], [5.982, 9.062, 10.028], [3.954, 6.129, 4.079], [8.599, 9.605, 1.479], [6.036, 0.78, 2.64], [2.773, 0.731, 0.636], [8.597, 0.351, 4.622], [1.952, 8.14, 6.024], [7.118, 1.7, 10.071], [9.247, 4.286, 4.571]], "Nb": [[8.896, 8.546, 7.433], [9.879, 2.442, 7.099], [5.535, 8.927, 4.925]], "O": [[0.643, 2.747, 0.977], [6.909, 8.061, 6.168], [5.326, 4.975, 0.637], [6.46, 5.719, 6.9], [0.805, 5.286, 1.396], [1.998, 9.761, 4.64], [5.422, 4.892, 3.213], [0.644, 1.24, 6.53], [8.888, 6.343, 4.542], [2.368, 9.284, 7.71], [2.771, 5.343, 10.179], [1.531, 7.693, 10.25], [10.249, 8.934, 8.562], [10.474, 8.296, 5.759], [4.62, 10.119, 6.023], [1.718, 6.588, 7.547], [2.44, 9.468, 1.721], [0.205, 4.183, 5.964], [3.867, 7.857, 5.272], [0.05, 5.28, 9.296], [2.872, 2.045, 4.973], [0.646, 8.023, 3.016], [8.762, 9.057, 3.562], [7.422, 8.256, 8.7], [1.991, 6.222, 5.046], [1.879, 1.315, 2.733], [6.073, 0.415, 8.861], [4.569, 7.9, 0.458], [6.529, 10.456, 0.875], [8.847, 1.621, 8.381], [8.62, 10.121, 6.442], [7.947, 5.728, 9.788], [8.569, 4.057, 7.443], [9.029, 6.682, 7.249], [3.21, 6.857, 2.381], [5.882, 7.008, 4.279], [3.988, 4.416, 5.178], [6.166, 2.486, 1.149], [8.624, 5.323, 1.821], [8.821, 2.896, 0.223], [4.99, 8.534, 8.225], [7.26, 8.07, 0.866], [2.623, 4.008, 7.323], [8.129, 0.869, 2.64], [8.659, 0.197, 10.322], [3.947, 10.244, 10.023], [6.583, 0.053, 4.513], [1.275, 0.243, 9.806], [0.597, 2.713, 8.647], [5.034, 9.277, 3.033], [8.854, 2.326, 5.397], [3.435, 1.722, 7.643], [0.032, 0.689, 4.058], [9.898, 3.275, 2.996], [10.491, 0.119, 1.625], [7.285, 4.456, 4.99], [2.829, 2.658, 10.255], [9.705, 7.793, 0.951], [3.299, 3.631, 2.146], [5.36, 6.198, 9.08], [4.144, 1.026, 2.022], [6.469, 3.42, 8.91], [5.222, 2.448, 3.601], [5.594, 2.978, 6.301]]}}, "structure_relaxed_by_dft": {"cubic_cell_side_angstrom": 10.531, "positions_angstrom": {"Al": [[9.108, 5.42, 8.46], [9.786, 4.104, 1.322], [6.784, 3.941, 7.171], [3.752, 2.968, 6.298], [6.388, 4.923, 9.794], [2.109, 4.029, 0.837], [8.346, 6.654, 0.79], [1.197, 9.81, 2.948], [2.359, 2.781, 8.562], [3.386, 2.16, 3.238], [4.275, 6.231, 10.489], [1.494, 6.196, 9.248], [6.119, 7.242, 7.779], [1.347, 9.14, 9.178], [0.152, 1.709, 2.527], [1.63, 5.175, 6.41], [3.829, 8.441, 1.955], [9.836, 7.803, 4.192], [5.633, 3.822, 4.638], [1.543, 0.858, 5.091], [7.189, 6.359, 5.308], [5.149, 3.767, 1.908], [0.818, 7.13, 1.415]], "Hf": [[4.25, 10.404, 7.941], [10.175, 1.514, 10.062], [5.982, 9.049, 10.025], [3.931, 6.118, 4.07], [8.602, 9.598, 1.477], [6.033, 0.778, 2.635], [2.775, 0.74, 0.633], [8.592, 0.361, 4.614], [1.953, 8.142, 6.03], [7.113, 1.696, 10.062], [9.236, 4.289, 4.551]], "Nb": [[8.9, 8.552, 7.43], [9.864, 2.437, 7.087], [5.526, 8.921, 4.917]], "O": [[0.643, 2.743, 0.977], [6.92, 8.062, 6.157], [5.317, 4.966, 0.635], [6.466, 5.719, 6.894], [0.809, 5.278, 1.402], [2.004, 9.751, 4.635], [5.41, 4.895, 3.209], [0.633, 1.23, 6.524], [8.885, 6.349, 4.547], [2.369, 9.278, 7.718], [2.773, 5.342, 10.173], [1.529, 7.688, 10.248], [10.248, 8.953, 8.567], [10.465, 8.301, 5.763], [4.598, 10.117, 6.01], [1.722, 6.585, 7.541], [2.434, 9.465, 1.71], [0.194, 4.178, 5.95], [3.86, 7.838, 5.274], [0.058, 5.272, 9.293], [2.871, 2.04, 4.971], [0.649, 8.017, 3.023], [8.764, 9.058, 3.557], [7.427, 8.259, 8.692], [1.974, 6.219, 5.035], [1.882, 1.307, 2.718], [6.07, 0.415, 8.855], [4.566, 7.892, 0.458], [6.53, 10.444, 0.878], [8.824, 1.635, 8.383], [8.619, 10.133, 6.438], [7.957, 5.719, 9.804], [8.566, 4.061, 7.436], [9.039, 6.682, 7.259], [3.178, 6.859, 2.376], [5.867, 7.007, 4.275], [3.984, 4.419, 5.185], [6.162, 2.485, 1.152], [8.633, 5.316, 1.857], [8.819, 2.908, 0.232], [4.995, 8.533, 8.211], [7.262, 8.058, 0.863], [2.613, 4.007, 7.312], [8.13, 0.881, 2.637], [8.653, 0.214, 10.321], [3.953, 10.236, 10.022], [6.582, 0.036, 4.505], [1.268, 0.246, 9.82], [0.592, 2.711, 8.632], [5.01, 9.267, 3.028], [8.835, 2.339, 5.384], [3.427, 1.721, 7.64], [0.035, 0.677, 4.057], [9.909, 3.26, 3.002], [10.485, 0.1, 1.638], [7.275, 4.461, 4.981], [2.823, 2.666, 10.246], [9.713, 7.783, 0.963], [3.295, 3.627, 2.15], [5.382, 6.208, 9.086], [4.148, 1.023, 2.02], [6.475, 3.423, 8.908], [5.221, 2.45, 3.598], [5.593, 2.976, 6.298]]}}, "run_times": ["melt and quench on the learned potential PET-MAD-S 1.6 (with VASP's single points, to correct its pressure), 6 runs (100 to 103 atoms): 3,138 to 7,266 s each on 4 vCPUs (AMD EPYC, Intel Xeon).", "r²SCAN+rVV10 relaxation in VASP, 6 runs (100 to 103 atoms): 379 to 894 s each on 16 vCPUs (AMD EPYC, Intel Xeon).", "r²SCAN response to a field in VASP, 4 runs (100 to 101 atoms): 979 to 3,984 s each on 16 vCPUs (AMD EPYC, Intel Xeon).", "r²SCAN+rVV10 force constants in VASP, 4 runs (100 to 101 atoms): 375 to 649 s each on 16 vCPUs (AMD EPYC, Intel Xeon).", "r²SCAN+rVV10 elastic constants in VASP, 6 runs (100 to 103 atoms): 726 to 1,683 s each on 16 vCPUs (AMD EPYC, Intel Xeon).", "HSE06 levels in VASP, 4 runs (100 to 101 atoms): 187 to 430 s each on 16 vCPUs (AMD EPYC, Intel Xeon).", "r²SCAN optical spectrum in VASP, 4 runs (100 to 101 atoms): 491 to 1,063 s each on 16 vCPUs (AMD EPYC)."]}